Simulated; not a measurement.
{"series": "Core levels of the products of the adsorption of SiMe3(NMe2) on the close-packed faces of bare metals", "what_changes": "the metal", "about": "These values are gathered from the members' own records, and the series may have further members that aren't given here. A pair of members is compared in the methods that have both. The methods disagree on it if two put it in opposite orders, each by more than any stated margin, and it's otherwise too close to tell if one is within that margin. Signs are counted likewise. A percentage is null where the mean size is within the margin. Agreement between methods doesn't show that they're right.", "quantities": [{"quantity": "Si 2p3/2 binding energy from the Fermi level, in eV", "methods_and_checks": ["Plane-wave PAW DFT in VASP 6.6.1, as the difference of total energies with and without a core hole, corrected on a surface for the hole's periodic images. Each functional takes the same structure, which r²SCAN+rVV10 in our DFT code relaxed, mostly from a learned potential's proposal. Each element's binding energies are tied to one measured line, so the functionals' agreement on their size shows little, and it's their changes between members that test them. The runs have a frozen core, and on our test molecules r²SCAN's 2p shifts of Al, Si, P and S were on average 6 to 7% larger than all-electron PySCF's, by up to 0.6 eV, and some metals' were off by as large a share or more. A small shift whose initial- and final-state parts nearly cancel can be off by a larger one. A member with unlike atoms of an element gives the sort that its note names. Unless the quantity names an element, that atom can be of another element from one member to the next, as the one that binds comes first. Outside metals each face has its own zero, its vacuum level, so a change of binding energy between faces includes that of their potentials, and spectra wouldn't show it as it stands. Members can differ in their site and coverage, and their own records have the known errors."], "members": [{"member": "bare Ti(0001)", "note": "2p3/2 of Si in C5H14NSi, bonded to N and 3 C; its sort is unchecked against measurements", "r²SCAN": 101.37, "RPBE": 101.35, "PBEsol": 101.3}, {"member": "bare Mo(110)", "note": "2p3/2 of Si in C4H12NSi, bonded to N and 2 C, and to 2 Mo of the surface; its sort is unchecked against measurements", "r²SCAN": 100.3, "RPBE": 100.31, "PBEsol": 100.35}], "agreement": {"margin": 0.1, "all methods": {"on_each_member's_sign": {"agree": 2, "disagree": 0}, "on_each_pair's_order": {"agree": 1, "disagree": 0}}, "RPBE against r²SCAN": {"on_each_member's_sign": {"agree": 2, "disagree": 0}, "on_each_pair's_order": {"agree": 1, "disagree": 0}, "mean_difference": -0.005, "mean_absolute_difference_as_percent_of_the_mean_size": 0.0, "mean_absolute_difference_in_changes_between_members_as_percent_of_their_mean_size": 2.8}, "PBEsol against r²SCAN": {"on_each_member's_sign": {"agree": 2, "disagree": 0}, "on_each_pair's_order": {"agree": 1, "disagree": 0}, "mean_difference": -0.01, "mean_absolute_difference_as_percent_of_the_mean_size": 0.1, "mean_absolute_difference_in_changes_between_members_as_percent_of_their_mean_size": 11.2}}}, {"quantity": "shift from free SiMe3(NMe2)'s Si bonded to N and 3 C, in eV", "methods_and_checks": ["Plane-wave PAW DFT in VASP 6.6.1, as the difference of total energies with and without a core hole, corrected on a surface for the hole's periodic images. Each functional takes the same structure, which r²SCAN+rVV10 in our DFT code relaxed, mostly from a learned potential's proposal. Each element's binding energies are tied to one measured line, so the functionals' agreement on their size shows little, and it's their changes between members that test them. The runs have a frozen core, and on our test molecules r²SCAN's 2p shifts of Al, Si, P and S were on average 6 to 7% larger than all-electron PySCF's, by up to 0.6 eV, and some metals' were off by as large a share or more. A small shift whose initial- and final-state parts nearly cancel can be off by a larger one. A member with unlike atoms of an element gives the sort that its note names. Unless the quantity names an element, that atom can be of another element from one member to the next, as the one that binds comes first. Outside metals each face has its own zero, its vacuum level, so a change of binding energy between faces includes that of their potentials, and spectra wouldn't show it as it stands. Members can differ in their site and coverage, and their own records have the known errors."], "members": [{"member": "bare Ti(0001)", "note": "2p3/2 of Si in C5H14NSi, bonded to N and 3 C; counted from free SiMe3(NMe2)'s Si bonded to N and 3 C; its sort is unchecked against measurements", "r²SCAN": 0.07, "RPBE": -0.13, "PBEsol": -0.06}, {"member": "bare Mo(110)", "note": "2p3/2 of Si in C4H12NSi, bonded to N and 2 C, and to 2 Mo of the surface; counted from free SiMe3(NMe2)'s Si bonded to N and 3 C; its sort is unchecked against measurements", "r²SCAN": -0.92, "RPBE": -1.03, "PBEsol": -0.77}], "agreement": {"margin": 0.1, "all methods": {"on_each_member's_sign": {"agree": 1, "disagree": 0, "too_close_to_tell": 1}, "on_each_pair's_order": {"agree": 1, "disagree": 0}}, "RPBE against r²SCAN": {"on_each_member's_sign": {"agree": 1, "disagree": 0, "too_close_to_tell": 1}, "on_each_pair's_order": {"agree": 1, "disagree": 0}, "mean_difference": -0.155, "mean_absolute_difference_as_percent_of_the_mean_size": 31.3, "mean_absolute_difference_in_changes_between_members_as_percent_of_their_mean_size": 9.1}, "PBEsol against r²SCAN": {"on_each_member's_sign": {"agree": 1, "disagree": 0, "too_close_to_tell": 1}, "on_each_pair's_order": {"agree": 1, "disagree": 0}, "mean_difference": 0.01, "mean_absolute_difference_as_percent_of_the_mean_size": 28.3, "mean_absolute_difference_in_changes_between_members_as_percent_of_their_mean_size": 28.3}}}, {"quantity": "N 1s binding energy from the Fermi level, in eV", "methods_and_checks": ["Plane-wave PAW DFT in VASP 6.6.1, as the difference of total energies with and without a core hole, corrected on a surface for the hole's periodic images. Each functional takes the same structure, which r²SCAN+rVV10 in our DFT code relaxed, mostly from a learned potential's proposal. Each element's binding energies are tied to one measured line, so the functionals' agreement on their size shows little, and it's their changes between members that test them. The runs have a frozen core, and on our test molecules r²SCAN's 2p shifts of Al, Si, P and S were on average 6 to 7% larger than all-electron PySCF's, by up to 0.6 eV, and some metals' were off by as large a share or more. A small shift whose initial- and final-state parts nearly cancel can be off by a larger one. A member with unlike atoms of an element gives the sort that its note names. Unless the quantity names an element, that atom can be of another element from one member to the next, as the one that binds comes first. Outside metals each face has its own zero, its vacuum level, so a change of binding energy between faces includes that of their potentials, and spectra wouldn't show it as it stands. Members can differ in their site and coverage, and their own records have the known errors."], "members": [{"member": "bare Ti(0001)", "note": "1s of N in C5H14NSi, bonded to 2 C and Si, and to Ti of the surface; its sort is unchecked against measurements", "r²SCAN": 399.43, "RPBE": 399.43, "PBEsol": 399.55}, {"member": "bare Mo(110)", "note": "1s of N in C4H12NSi, bonded to 2 C and Si, and to Mo of the surface; its sort is unchecked against measurements", "r²SCAN": 399.14, "RPBE": 399.15, "PBEsol": 399.27}], "agreement": {"margin": 0.1, "all methods": {"on_each_member's_sign": {"agree": 2, "disagree": 0}, "on_each_pair's_order": {"agree": 1, "disagree": 0}}, "RPBE against r²SCAN": {"on_each_member's_sign": {"agree": 2, "disagree": 0}, "on_each_pair's_order": {"agree": 1, "disagree": 0}, "mean_difference": 0.005, "mean_absolute_difference_as_percent_of_the_mean_size": 0.0, "mean_absolute_difference_in_changes_between_members_as_percent_of_their_mean_size": 3.4}, "PBEsol against r²SCAN": {"on_each_member's_sign": {"agree": 2, "disagree": 0}, "on_each_pair's_order": {"agree": 1, "disagree": 0}, "mean_difference": 0.125, "mean_absolute_difference_as_percent_of_the_mean_size": 0.0, "mean_absolute_difference_in_changes_between_members_as_percent_of_their_mean_size": 3.4}}}, {"quantity": "shift from free SiMe3(NMe2)'s N bonded to 2 C and Si, in eV", "methods_and_checks": ["Plane-wave PAW DFT in VASP 6.6.1, as the difference of total energies with and without a core hole, corrected on a surface for the hole's periodic images. Each functional takes the same structure, which r²SCAN+rVV10 in our DFT code relaxed, mostly from a learned potential's proposal. Each element's binding energies are tied to one measured line, so the functionals' agreement on their size shows little, and it's their changes between members that test them. The runs have a frozen core, and on our test molecules r²SCAN's 2p shifts of Al, Si, P and S were on average 6 to 7% larger than all-electron PySCF's, by up to 0.6 eV, and some metals' were off by as large a share or more. A small shift whose initial- and final-state parts nearly cancel can be off by a larger one. A member with unlike atoms of an element gives the sort that its note names. Unless the quantity names an element, that atom can be of another element from one member to the next, as the one that binds comes first. Outside metals each face has its own zero, its vacuum level, so a change of binding energy between faces includes that of their potentials, and spectra wouldn't show it as it stands. Members can differ in their site and coverage, and their own records have the known errors."], "members": [{"member": "bare Ti(0001)", "note": "1s of N in C5H14NSi, bonded to 2 C and Si, and to Ti of the surface; counted from free SiMe3(NMe2)'s N bonded to 2 C and Si; its sort is unchecked against measurements", "r²SCAN": 0.26, "RPBE": 0.04, "PBEsol": 0.16}, {"member": "bare Mo(110)", "note": "1s of N in C4H12NSi, bonded to 2 C and Si, and to Mo of the surface; counted from free SiMe3(NMe2)'s N bonded to 2 C and Si; its sort is unchecked against measurements", "r²SCAN": 0.04, "RPBE": -0.1, "PBEsol": 0.13}], "agreement": {"margin": 0.1, "all methods": {"on_each_member's_sign": {"agree": 0, "disagree": 0, "too_close_to_tell": 2}, "on_each_pair's_order": {"agree": 0, "disagree": 0, "too_close_to_tell": 1}}, "RPBE against r²SCAN": {"on_each_member's_sign": {"agree": 0, "disagree": 0, "too_close_to_tell": 2}, "on_each_pair's_order": {"agree": 1, "disagree": 0}, "mean_difference": -0.18, "mean_absolute_difference_as_percent_of_the_mean_size": 120.0, "mean_absolute_difference_in_changes_between_members_as_percent_of_their_mean_size": 36.4}, "PBEsol against r²SCAN": {"on_each_member's_sign": {"agree": 1, "disagree": 0, "too_close_to_tell": 1}, "on_each_pair's_order": {"agree": 0, "disagree": 0, "too_close_to_tell": 1}, "mean_difference": -0.005, "mean_absolute_difference_as_percent_of_the_mean_size": 63.3, "mean_absolute_difference_in_changes_between_members_as_percent_of_their_mean_size": 86.4}}}, {"quantity": "C 1s binding energy from the Fermi level, in eV", "methods_and_checks": ["Plane-wave PAW DFT in VASP 6.6.1, as the difference of total energies with and without a core hole, corrected on a surface for the hole's periodic images. Each functional takes the same structure, which r²SCAN+rVV10 in our DFT code relaxed, mostly from a learned potential's proposal. Each element's binding energies are tied to one measured line, so the functionals' agreement on their size shows little, and it's their changes between members that test them. The runs have a frozen core, and on our test molecules r²SCAN's 2p shifts of Al, Si, P and S were on average 6 to 7% larger than all-electron PySCF's, by up to 0.6 eV, and some metals' were off by as large a share or more. A small shift whose initial- and final-state parts nearly cancel can be off by a larger one. A member with unlike atoms of an element gives the sort that its note names. Unless the quantity names an element, that atom can be of another element from one member to the next, as the one that binds comes first. Outside metals each face has its own zero, its vacuum level, so a change of binding energy between faces includes that of their potentials, and spectra wouldn't show it as it stands. Members can differ in their site and coverage, and their own records have the known errors."], "members": [{"member": "bare Ti(0001)", "note": "1s of C in C5H14NSi, bonded to 2 H and N, and to 3 Ti of the surface; its sort is unchecked against measurements", "r²SCAN": 285.08, "RPBE": 285.08, "PBEsol": 285.16}, {"member": "bare Mo(110)", "note": "1s of C in CH3, bonded to 3 H, and to 3 Mo of the surface; its sort is unchecked against measurements", "r²SCAN": 284.25, "RPBE": 284.3, "PBEsol": 284.37}]}, {"quantity": "shift from free SiMe3(NMe2)'s C bonded to 3 H and N, in eV", "methods_and_checks": ["Plane-wave PAW DFT in VASP 6.6.1, as the difference of total energies with and without a core hole, corrected on a surface for the hole's periodic images. Each functional takes the same structure, which r²SCAN+rVV10 in our DFT code relaxed, mostly from a learned potential's proposal. Each element's binding energies are tied to one measured line, so the functionals' agreement on their size shows little, and it's their changes between members that test them. The runs have a frozen core, and on our test molecules r²SCAN's 2p shifts of Al, Si, P and S were on average 6 to 7% larger than all-electron PySCF's, by up to 0.6 eV, and some metals' were off by as large a share or more. A small shift whose initial- and final-state parts nearly cancel can be off by a larger one. A member with unlike atoms of an element gives the sort that its note names. Unless the quantity names an element, that atom can be of another element from one member to the next, as the one that binds comes first. Outside metals each face has its own zero, its vacuum level, so a change of binding energy between faces includes that of their potentials, and spectra wouldn't show it as it stands. Members can differ in their site and coverage, and their own records have the known errors."], "members": [{"member": "bare Ti(0001)", "note": "1s of C in C5H14NSi, bonded to 2 H and N, and to 3 Ti of the surface; counted from free SiMe3(NMe2)'s C bonded to 3 H and N; its sort is unchecked against measurements", "r²SCAN": -1.52, "RPBE": -1.7, "PBEsol": -1.49}, {"member": "bare Mo(110)", "note": "1s of C in C4H12NSi, bonded to 3 H and N; counted from free SiMe3(NMe2)'s C bonded to 3 H and N; its sort is unchecked against measurements", "r²SCAN": -0.88, "RPBE": -1.04, "PBEsol": -0.85}], "agreement": {"margin": 0.1, "all methods": {"on_each_member's_sign": {"agree": 2, "disagree": 0}, "on_each_pair's_order": {"agree": 1, "disagree": 0}}, "RPBE against r²SCAN": {"on_each_member's_sign": {"agree": 2, "disagree": 0}, "on_each_pair's_order": {"agree": 1, "disagree": 0}, "mean_difference": -0.17, "mean_absolute_difference_as_percent_of_the_mean_size": 14.2, "mean_absolute_difference_in_changes_between_members_as_percent_of_their_mean_size": 3.1}, "PBEsol against r²SCAN": {"on_each_member's_sign": {"agree": 2, "disagree": 0}, "on_each_pair's_order": {"agree": 1, "disagree": 0}, "mean_difference": 0.03, "mean_absolute_difference_as_percent_of_the_mean_size": 2.5, "mean_absolute_difference_in_changes_between_members_as_percent_of_their_mean_size": 0.0}}}, {"quantity": "shift from free SiMe3(NMe2)'s C bonded to 3 H and Si, in eV", "methods_and_checks": ["Plane-wave PAW DFT in VASP 6.6.1, as the difference of total energies with and without a core hole, corrected on a surface for the hole's periodic images. Each functional takes the same structure, which r²SCAN+rVV10 in our DFT code relaxed, mostly from a learned potential's proposal. Each element's binding energies are tied to one measured line, so the functionals' agreement on their size shows little, and it's their changes between members that test them. The runs have a frozen core, and on our test molecules r²SCAN's 2p shifts of Al, Si, P and S were on average 6 to 7% larger than all-electron PySCF's, by up to 0.6 eV, and some metals' were off by as large a share or more. A small shift whose initial- and final-state parts nearly cancel can be off by a larger one. A member with unlike atoms of an element gives the sort that its note names. Unless the quantity names an element, that atom can be of another element from one member to the next, as the one that binds comes first. Outside metals each face has its own zero, its vacuum level, so a change of binding energy between faces includes that of their potentials, and spectra wouldn't show it as it stands. Members can differ in their site and coverage, and their own records have the known errors."], "members": [{"member": "bare Ti(0001)", "note": "1s of C in C5H14NSi, bonded to 3 H and Si; counted from free SiMe3(NMe2)'s C bonded to 3 H and Si; its own record has a doubt; its sort is unchecked against measurements. With a hole in every cell the work function is under 2 eV, so the species probably draws too many electrons.", "r²SCAN": 0.18, "RPBE": -0.11, "PBEsol": -0.01}, {"member": "bare Mo(110)", "note": "1s of C in CH3, bonded to 3 H, and to 3 Mo of the surface; counted from free SiMe3(NMe2)'s C bonded to 3 H and Si; its sort is unchecked against measurements", "r²SCAN": -0.79, "RPBE": -0.91, "PBEsol": -0.63}], "agreement": {"margin": 0.1, "all methods": {"on_each_member's_sign": {"agree": 1, "disagree": 1}, "on_each_pair's_order": {"agree": 1, "disagree": 0}}, "RPBE against r²SCAN": {"on_each_member's_sign": {"agree": 1, "disagree": 1}, "on_each_pair's_order": {"agree": 1, "disagree": 0}, "mean_difference": -0.205, "mean_absolute_difference_as_percent_of_the_mean_size": 42.3, "mean_absolute_difference_in_changes_between_members_as_percent_of_their_mean_size": 17.5}, "PBEsol against r²SCAN": {"on_each_member's_sign": {"agree": 1, "disagree": 0, "too_close_to_tell": 1}, "on_each_pair's_order": {"agree": 1, "disagree": 0}, "mean_difference": -0.015, "mean_absolute_difference_as_percent_of_the_mean_size": 36.1, "mean_absolute_difference_in_changes_between_members_as_percent_of_their_mean_size": 36.1}}}, {"quantity": "shift from the substrate's own line, of a surface atom that the species has changed, in eV", "methods_and_checks": ["Plane-wave PAW DFT in VASP 6.6.1, as the difference of total energies with and without a core hole, corrected on a surface for the hole's periodic images. Each functional takes the same structure, which r²SCAN+rVV10 in our DFT code relaxed, mostly from a learned potential's proposal. Each element's binding energies are tied to one measured line, so the functionals' agreement on their size shows little, and it's their changes between members that test them. The runs have a frozen core, and on our test molecules r²SCAN's 2p shifts of Al, Si, P and S were on average 6 to 7% larger than all-electron PySCF's, by up to 0.6 eV, and some metals' were off by as large a share or more. A small shift whose initial- and final-state parts nearly cancel can be off by a larger one. A member with unlike atoms of an element gives the sort that its note names. Unless the quantity names an element, that atom can be of another element from one member to the next, as the one that binds comes first. Outside metals each face has its own zero, its vacuum level, so a change of binding energy between faces includes that of their potentials, and spectra wouldn't show it as it stands. Members can differ in their site and coverage, and their own records have the known errors."], "members": [{"member": "bare Ti(0001)", "note": "2p3/2 of surface Ti bonded to 9 Ti, and to N and C of the species; its sort is unchecked against measurements", "r²SCAN": 0.13, "RPBE": 0.13, "PBEsol": 0.13}, {"member": "bare Mo(110)", "note": "3d5/2 of surface Mo bonded to 10 Mo, and to N of the species; its sort is unchecked against measurements", "r²SCAN": -0.12, "RPBE": -0.13, "PBEsol": -0.12}], "agreement": {"margin": 0.1, "all methods": {"on_each_member's_sign": {"agree": 2, "disagree": 0}, "on_each_pair's_order": {"agree": 1, "disagree": 0}}, "RPBE against r²SCAN": {"on_each_member's_sign": {"agree": 2, "disagree": 0}, "on_each_pair's_order": {"agree": 1, "disagree": 0}, "mean_difference": -0.005, "mean_absolute_difference_as_percent_of_the_mean_size": 4.0, "mean_absolute_difference_in_changes_between_members_as_percent_of_their_mean_size": 4.0}, "PBEsol against r²SCAN": {"on_each_member's_sign": {"agree": 2, "disagree": 0}, "on_each_pair's_order": {"agree": 1, "disagree": 0}, "mean_difference": 0.0, "mean_absolute_difference_as_percent_of_the_mean_size": 0.0, "mean_absolute_difference_in_changes_between_members_as_percent_of_their_mean_size": 0.0}}}]}